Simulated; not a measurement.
{"formula": "La2PtZn2", "space_group": "C2/m", "property": "orbital make-up of the electronic states", "method": {"name": "r²SCAN, with Löwdin's projections of the states", "program": "our DFT code", "known_error": "In our tests on 61 crystals, our DFT code and VASP agreed within 0.05 eV on a centre and 1 point on a share nine times in ten, but another choice of orbitals often changes a share by 10 to 60% of itself, and typically moves a centre by 0.1 eV, or by 0.3 for an early metal's d and 0.7 for a metal's p."}, "notes": ["Our DFT code projects the states on free atoms' orbitals, made orthogonal by Löwdin's method, and our own script averages over energy, so counts and shares are approximate.", "A shell's centre is the mean energy of the middle 80% of its filled states, over all its element's atoms, and its marks are the means around their 10% and 90% points. Its count includes its share of the bonds, so a formally empty shell has one too.", "In our tests against measurement (in arXiv:1505.05245 and arXiv:2007.11150), r²SCAN put the d states of Zn and Cd 1.6 to 3.2 eV too high.", "Energies are from the Fermi level, and states are counted down to −12 eV, or −17 for La 5d and Zn 3d. A shell may have gaps between its marks, so its centre is a mean and needn't be a level. Weight in a distant band can pull a mark far out, and the centre too.", "Densities of states are of both spins, and are converged to about 5%, except beside narrow peaks and in dips. Those at the Fermi level are averaged over about 0.1 eV, so beside a steep edge they take in its tail.", "The rest of the states lies in shells that aren't named, such as most elements' outer s, or in no orbital, as between the atoms. Most metals' empty p shells aren't projected on, so their neighbours' counts and shares take in part of that weight.", "The d shell of La is wide enough to take in part of the neighbours' states, so its weight in the filled states and at the Fermi level can be too high.", "The f shell of La is empty in the free atom, so its count is mixed in from other states, and its weight in the filled states and at the Fermi level depends much on the projection.", "These states are calculated without spin–orbit coupling, which would split Pt 5d."], "structure": {"cell": {"a": 11.169, "b": 4.267, "c": 11.676, "beta": 117.46}, "sites": [["La", "4i", 0.0654, 0, 0.3599], ["La", "4i", 0.2054, 0, 0.1168], ["Pt", "4i", 0.2621, 0, 0.6855], ["Zn", "4i", 0.3783, 0, 0.4179], ["Zn", "4i", 0.4914, 0, 0.1137]], "relaxed_in": "r²SCAN", "starting_structure": "a calculated one from the Alexandria database"}, "values": {"filled_shells": {"La 5d": {"electrons_per_atom": 2.4, "centre_eV": -2.04, "lower_mark_eV": -5.2, "upper_mark_eV": -0.2}, "La 4f": {"electrons_per_atom": 0.2, "centre_eV": -1.76, "lower_mark_eV": -4.6, "upper_mark_eV": -0.1}, "Pt 5d": {"electrons_per_atom": 9.0, "centre_eV": -3.5, "lower_mark_eV": -4.6, "upper_mark_eV": -2.7}, "Zn 3d": {"electrons_per_atom": 9.9, "centre_eV": -7.41, "lower_mark_eV": -7.7, "upper_mark_eV": -7.2}}, "states_at_the_fermi_level_per_eV_per_atom": 0.84, "mean_states_per_eV_per_atom_in_ranges_from_the_fermi_level": {"−1.5 to 0 eV": 0.58, "−0.3 to 0 eV": 0.77, "0 to 0.3 eV": 0.87, "0 to 1.5 eV": 0.96}, "shares_at_the_fermi_level_percent": {"La 5d": 60, "La 4f": 7, "Pt 5d": 4, "the rest": 29}, "states_at_the_fermi_level_per_eV_per_atom_of_its_element": {"La 5d": 1.26, "La 4f": 0.14, "Pt 5d": 0.16, "Zn 3d": 0.01}}, "ground_state": {"method": "r²SCAN", "program": "our DFT code", "energy_above_hull_meV_per_atom": 54, "magnetic_order": "none"}, "notes_on_the_results": {"notes": ["Within 1.5 eV of the Fermi level the density of states, per eV and atom and averaged over about 0.1 eV, is highest (1.23) at +0.70 eV. Within 1.5 eV of the Fermi level it is lowest (0.33) at the lower end of that range."]}, "run_times": {"this_property": ["Our DFT code, r²SCAN single point with density of states (10 atoms, 9×9×9 k-mesh, 17×17×17 k-mesh for the density of states): 2.9 min on 16 vCPUs (AMD EPYC)."]}}